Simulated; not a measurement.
{"formula": "In2SnTe2", "space_group": "C2/m", "property": "relaxed structure and formation energy", "method": {"name": "r²SCAN+rVV10", "program": "dft"}, "notes": ["A learned potential took the relaxation's first steps, and DFT finished it. No distortion of lower symmetry was looked for, except any that an order of spins or orbitals brings, so the crystal may be unstable against one.", "The values with spin–orbit coupling rest on a further run, with no atom moved. All the others leave it out.", "The hull is built from a list of measured and predicted phases of these elements, in the same method. Most of those were relaxed by a learned potential and then loosely by DFT, which in a few left the potential's cell as it was.", "A label such as In1 counts that element's sites, in the structure's order.", "The formation energy is relative to fcc In, grey Sn and trigonal Te.", "Our list of phases has no other structure of this formula, so none was compared."], "caution": "Some of these results are doubtful; see the notes after them.", "values": {"formation_energy_eV_per_atom": -0.184, "energy_above_hull_meV_per_atom": 167, "cohesive_energy_eV_per_atom": 2.94, "band_gap_eV": 0.0, "states_at_fermi_level_per_eV_per_atom": 0.019, "unenhanced_sommerfeld_coefficient_mJ_per_K2_per_mol_of_atoms": 0.04, "density_g_per_cm3": 6.09, "volume_Å3_per_atom": 32.91, "magnetic_order": "none", "formation_energy_with_spin_orbit_eV_per_atom": -0.175, "band_gap_with_spin_orbit_eV": 0.0, "states_at_fermi_level_with_spin_orbit_per_eV_per_atom": 0.019, "dimensions_of_bonding": 3, "is_polar": false, "nearest_neighbours_Å": {"Sn–Te": 2.92, "In–Te": 2.98, "In–In": 3.18}, "neighbours": {"In1": "2 In at 3.18 Å, 4 Te at 3.27 to 3.47 Å and 2 Sn at 3.41 Å", "In2": "5 Te (1 at 2.98, 2 at 3.29 and 2 at 3.33 Å) and 2 In at 3.18 Å", "Sn": "5 Te (1 at 2.92, 2 at 3.18 and 2 at 3.23 Å) and 2 In at 3.41 Å", "Te1": "5 In at 2.98 to 3.42 Å and 2 Sn at 3.18 Å", "Te2": "3 Sn (1 at 2.92 and 2 at 3.23 Å) and 4 In (2 at 3.29, 1 at 3.36 and 1 at 3.47 Å)"}, "lowest_mixture_of_other_formulas": [{"formula": "InTe", "space_group": "R3m", "share_of_atoms": 0.8, "formation_energy_eV_per_atom": -0.439, "structure_is_by_analogy": true}, {"formula": "Sn", "share_of_atoms": 0.2}], "energy_above_that_mixture_meV_per_atom": 167}, "structure": {"cell": {"a": 16.243, "b": 4.611, "c": 9.177, "beta": 106.69}, "sites": [["In", "4i", 0.0102, 0, 0.2581], ["In", "4i", 0.3493, 0, 0.678], ["Sn", "4i", 0.3484, 0, 0.1782], ["Te", "4i", 0.1577, 0, 0.5866], ["Te", "4i", 0.1607, 0, 0.0719]], "relaxed_in": "r²SCAN+rVV10", "before_relaxation": {"source": "a calculated one from the Alexandria database", "space_group": "C2/m", "cell": {"a": 16.546, "b": 4.675, "c": 9.343, "beta": 106.62}, "sites": [["In", "4i", 0.0092, 0, 0.2588], ["In", "4i", 0.3464, 0, 0.6738], ["Sn", "4i", 0.3447, 0, 0.1746], ["Te", "4i", 0.1556, 0, 0.5876], ["Te", "4i", 0.1589, 0, 0.07]]}}, "notes_on_the_results": {"notes": ["The states at the Fermi level are averaged over about 0.1 eV. The mesh of k-points doesn't resolve so few, so they and the Sommerfeld coefficient are only rough.", "In a separate calculation of its elastic constants at 0 K, a strain lowered the structure's energy, so it came out mechanically unstable. These values are for it undistorted.", "Through its 4 Te, In1 shares edges with 4 In and 2 Sn, and corners with 6 In (In–Te–In 115 to 141°) and 6 Sn. Through its 5 Te, In2 shares edges with 6 In and 4 Sn, and corners with 6 In (In–Te–In 115 to 141°) and 4 Sn. Through its 5 Te, Sn shares edges with 6 In and 4 Sn, and corners with 10 In.", "No moments survive from a start with parallel spins.", "It has no gap, as the valence and conduction bands overlap, by at least 0.07 eV.", "With spin–orbit coupling it has no gap, as the valence and conduction bands overlap by at least 0.04 eV. Without it there is none, as they overlap by at least 0.07 eV. The two overlaps come from different k-points, so a change in them needn't all be the coupling's.", "Its bands, in r²SCAN+rVV10, touch or overlap only slightly, and that functional can close a real gap."], "on_the_method": {"known_error": "On compounds with a large volume per atom in our tests, it missed measured formation enthalpies by 0.06 eV per atom and volumes by 1.7% on average. Its competing phases and elements may have used any of our builds. Put on one zero, their energies agreed within 0.13 meV per atom in nine of ten, but about one magnetic run in fifty ended in another state."}}, "run_times": {"relaxation_and_ground_state": ["The learned potential PET-MAD, first guess at the structure, which DFT may not use (10 atoms): 11 s on 4 vCPUs (AMD EPYC).", "r²SCAN+rVV10 single point, 3 runs (10 atoms, 36 k-points): from 8 s (light settings) to 16 s (spin-polarised) on 4 vCPUs (AMD EPYC), summing to 34 s.", "r²SCAN+rVV10 relaxation, 2 runs (10 atoms): 12 s (135 k-points, 4 steps) and 26 s (120 k-points, 10 steps) on 16 vCPUs (AMD EPYC).", "r²SCAN+rVV10 single point with band energies, 3 runs (10 atoms, 80 k-points): from 7 s (bands at 15 k-points) to 14 s (bands at 138 k-points) on 16 vCPUs (AMD EPYC), summing to 29 s.", "r²SCAN+rVV10 single point with density of states (10 atoms, 80 k-points, 640-point k-mesh for the density of states): 21 s on 16 vCPUs (AMD EPYC).", "r²SCAN+rVV10+SOC single point with density of states (10 atoms, 80 k-points, 640-point k-mesh for the density of states): 4.4 min on 16 vCPUs (AMD EPYC).", "r²SCAN+rVV10+SOC single point with band energies (10 atoms, 80 k-points, bands at 13 k-points): 20 s on 16 vCPUs (AMD EPYC).", "Together these used 1.7 vCPU-hours."]}}